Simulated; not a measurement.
{"formula": "Pd3AuTe8", "space_group": "C2/m", "property": "orbital make-up of the electronic states", "method": {"name": "r²SCAN+rVV10, with Löwdin's projections of the states", "program": "our DFT code", "known_error": "In our tests on 61 crystals, our DFT code and VASP agreed within 0.05 eV on a centre and 1 point on a share nine times in ten, but another choice of orbitals often changes a share by 10 to 60% of itself, and typically moves a centre by 0.1 eV, or by 0.3 for an early metal's d and 0.7 for a metal's p."}, "notes": ["Our DFT code projects the states on free atoms' orbitals, made orthogonal by Löwdin's method, and our own script averages over energy, so counts and shares are approximate.", "A shell's centre is the mean energy of the middle 80% of its filled states, over all its element's atoms, and its marks are the means around their 10% and 90% points. Its count includes its share of the bonds, so a formally empty shell has one too.", "Energies are from the Fermi level, and states are counted down to −12 eV, or −17 for Te 5s and Te 5p. A shell may have gaps between its marks, so its centre is a mean and needn't be a level. Weight in a distant band can pull a mark far out, and the centre too.", "Densities of states are of both spins, and are converged to about 5%, except beside narrow peaks and in dips. Those at the Fermi level are averaged over about 0.1 eV, so beside a steep edge they take in its tail.", "The rest of the states lies in shells that aren't named, such as most elements' outer s, or in no orbital, as between the atoms. Most metals' empty p shells aren't projected on, so their neighbours' counts and shares take in part of that weight.", "These states are calculated without spin–orbit coupling, which would split Au 5d and Te 5p."], "values": {"filled_shells": {"Pd 4d": {"electrons_per_atom": 9.1, "centre_eV": -3.75, "lower_mark_eV": -5.3, "upper_mark_eV": -2.2}, "Au 5d": {"electrons_per_atom": 9.5, "centre_eV": -5.14, "lower_mark_eV": -6.2, "upper_mark_eV": -3.4}, "Te 5s": {"electrons_per_atom": 1.9, "centre_eV": -11.68, "lower_mark_eV": -13.0, "upper_mark_eV": -6.5}, "Te 5p": {"electrons_per_atom": 4.1, "centre_eV": -3.48, "lower_mark_eV": -6.1, "upper_mark_eV": -0.9}}, "states_at_the_fermi_level_per_eV_per_atom": 0.56, "mean_states_per_eV_per_atom_in_ranges_from_the_fermi_level": {"−1.5 to 0 eV": 0.47, "−0.3 to 0 eV": 0.46, "0 to 0.3 eV": 0.55, "0 to 1.5 eV": 0.53}, "shares_at_the_fermi_level_percent": {"Te 5p": 71, "Pd 4d": 16, "Te 5s": 4, "Au 5d": 4, "the rest": 5}, "states_at_the_fermi_level_per_eV_per_atom_of_its_element": {"Pd 4d": 0.35, "Au 5d": 0.24, "Te 5s": 0.035, "Te 5p": 0.59}}, "structure": {"cell": {"a": 10.281, "b": 8.159, "c": 8.75, "beta": 125.83}, "sites": [["Pd", "2a", 0, 0, 0], ["Pd", "4f", 0.25, 0.25, 0.5], ["Au", "2b", 0, 0.5, 0], ["Te", "4i", 0.0343, 0, 0.3356], ["Te", "4i", 0.4672, 0, 0.6497], ["Te", "8j", 0.2191, 0.2447, 0.1699]], "relaxed_in": "r²SCAN+rVV10", "starting_structure": "a calculated one from the Alexandria database"}, "ground_state": {"method": "r²SCAN+rVV10", "program": "our DFT code", "energy_above_hull_meV_per_atom": 7, "magnetic_order": "none"}, "notes_on_the_results": {"notes": ["Within 1.5 eV of the Fermi level the density of states, per eV and atom and averaged over about 0.1 eV, is highest (0.62) at −1.35 eV. Within 1.5 eV of the Fermi level it is lowest (0.34) at −0.40 eV.", "The remaining notes are on the crystal's structure and ground state.", "The crystal's relaxation began in space group P-1 with 12 atoms in the primitive cell, and ended within 0.03 Å of the higher symmetry of space group C2/m."]}, "run_times": {"this_property": ["Our DFT code, r²SCAN+rVV10 single point with density of states (12 atoms, 180 k-points, 1,210-point k-mesh for the density of states): 2.3 min on 16 vCPUs (Intel Xeon)."]}}